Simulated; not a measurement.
{"formula": "Ti4Zn3Ga", "space_group": "Pmmm", "property": "Bader charges", "method": {"name": "r²SCAN, with Bader's analysis of the density", "program": "our DFT code", "known_error": "In our tests on over 100 crystals, our DFT code's and VASP's mean charges of an element differed by 0.01 e in the median, and by about 0.3 e at most, in perchlorates, where our DFT code's match a calculation with all the electrons."}, "notes": ["A Bader charge is not an oxidation state: in a salt it's usually smaller, and in an alloy it also counts how the atoms share the space.", "Our own script averages the atoms' charges, and gives any maximum of the density on a bond between two like atoms of a non-metal or metalloid to those atoms.", "Electrons between the atoms, as in an electride, count as an atom's unless the density has a maximum there.", "The remaining notes are on the crystal's structure and ground state.", "r²SCAN can give a metal moments that are too large, or that the real one lacks, and can choose the wrong order."], "values": {"mean_charges_e": {"Ti": 1.01, "Zn": -0.97, "Ga": -1.15}, "mean_basin_volumes_Å3": {"Ti": 12.1, "Zn": 18.3, "Ga": 20.2}}, "structure": {"cell": {"a": 3.901, "b": 3.979, "c": 7.958}, "sites": [["Ti", "1a", 0, 0, 0], ["Ti", "1c", 0, 0, 0.5], ["Ti", "2r", 0, 0.5, 0.2497], ["Zn", "1f", 0.5, 0.5, 0], ["Zn", "2s", 0.5, 0, 0.2473], ["Ga", "1h", 0.5, 0.5, 0.5]], "relaxed_in": "r²SCAN", "starting_structure": "a calculated one from the Alexandria database"}, "ground_state": {"method": "r²SCAN", "program": "our DFT code", "energy_above_hull_meV_per_atom": 8, "magnetic_order": "antiferromagnetic"}, "run_times": {"this_property": ["Our DFT code, r²SCAN single point with Bader charges (16 atoms, 400 k-points, spin-polarised): 43 s on 16 vCPUs (AMD EPYC)."]}}